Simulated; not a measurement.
{"material": "amorphous SiO₂/largely crystalline HfO₂ with an oxide layer of 50% Dy and 50% Li", "family": "dipole layers between amorphous silica and largely crystalline hafnia", "design": {"dopant": "Li", "codopant": "Dy", "share": 50}, "added_cations_1e14_per_cm2": {"Dy": 3.63, "Li": 3.63}, "method": "Learned potentials made this structure. NEP89 quenched the two films, and PET-MAD relaxed them, and then, with every mass set to 25 u, melted the middle of the stack at 5000 K, held it at 3200 K for 4.5 ps, cooled it to 1400 K in 9 ps and then to 100 K, and relaxed it. r²SCAN in our DFT code at 500 eV (PAW, Γ point, dipole correction) then relaxed it for up to 12 steps, towards 0.12 eV/Å. Atoms tagged 0 stayed where the potentials put them, and those tagged 2 moved as one body. The undoped stacks' and crystalline oxides' values were calculated beforehand in our DFT code, with the same PAW files. A threshold shift is the vacuum step of a blank, which is the same stack with a layer of HfO₂, less this stack's. The learned potential is poor for open 4f shells, so it melted Y in place of Dy, and only the DFT relaxation tells the two apart. There Dy is trivalent, with its 4f electrons held in the core, so their levels are left out of the gap.", "check_against_measurements": "This method missed its check: for six elements, differences between mean shifts were 0.32 V off, where 0.25 was allowed and predicting no change gives 0.44. That supports a large change's direction, and not its size. The other quantities are unchecked. Measured with Dy alone, in other stacks: about −0.25 V from a 1 nm cap, of which an unknown share reached the interface (Van Elshocht et al., Journal of Vacuum Science and Technology B 27, 209, 2009). No measured shift was compared for Li.", "limits": "There is no silicon channel, gate metal or fixed charge, and the layer was put at the interface by hand. The potentials have no explicit long-range electrostatics. PET-MAD's energies favour large dipoles more than r²SCAN's do, so it probably exaggerates differences between layers. The slab's free faces can set its gap. The melt's height is fixed by an assumed volume for each oxide, which the added thickness mostly repeats.", "note": "This is one small glass. Its step scatters from glass to glass by 0.6 to 1.2 V, depending on the layer, so only the mean of many is a prediction. A state's shares are as our DFT code divides it among the atoms, and another division would give other shares.", "caution": "Some of these results are doubtful; see the notes after them.", "zero_of_the_shifts": "The blank only adds HfO₂ to HfO₂, which should shift nothing, yet its vacuum step lies 0.26 ± 0.05 V from that of the stack with no layer, for an unknown cause. So the zero of these shifts is unsure by about that much, and those from the blank were mostly more negative than the measured ones.", "threshold_shift_of_all_cells_V": {"mean": -0.614, "standard_error": 0.071, "cells": 128, "mean_from_the_stack_with_no_layer": -0.349}, "r2SCAN": {"vacuum_step_hafnia_less_silica_eV": -0.978, "slab_gap_eV": 3.914, "highest_filled_state_shares": {"O": 0.95, "Si": 0.02, "Hf": 0.02, "Li": 0.01, "Dy": 0.01}, "lowest_empty_state_shares": {"O": 0.39, "Si": 0.0, "Hf": 0.61, "Li": 0.0, "Dy": 0.0}, "threshold_shift_V": -0.411, "largest_force_left_eV_per_angstrom": 0.046, "dopants": {"Dy": {"effective_coordination_number": 5.12, "oxygen_bond_angstrom": 2.266, "share_of_its_oxygens_on_Si": 0.42, "share_of_its_oxygens_on_Hf": 0.63}, "Li": {"effective_coordination_number": 2.78, "oxygen_bond_angstrom": 1.963, "share_of_its_oxygens_on_Si": 0.92, "share_of_its_oxygens_on_Hf": 0.25}}, "Si_O_Si_bridges": 41, "oxygens_on_one_Si": 14, "O_O_bonds": 0}, "structure_from_the_learned_potentials": {"cell_angstrom": [10.5, 10.5, 28.0], "elements": "O O O Si O O Si Si O O O O O O Si O O Si Si O O O Si O O Si Si Si Si O O O Si Si O O O O O O O O O Si O Si O O O O O O Si Si Si O Si O Si O Si O O Si O Si Si O O O O O O O Hf O O O Hf O O O Hf O O O O Hf Hf Hf O Hf Hf Hf O Hf Hf O Hf O Hf Hf O O O Hf Hf O O O O O Hf O O O Hf O O O Hf Hf O Hf O Hf Hf O O O O O O O O O Hf O O O O O O O O O O Li O Dy O O O Li Dy Dy Li Li O Dy", "tags": "0010101110110011100001100000111101010111100011001100110001111111000011002121222112111212221121211121112122122111121222122221211111122211222212121111111111111111", "positions_angstrom": [[1.993, 1.491, 8.862], [4.124, 2.274, 7.465], [8.884, 9.43, 14.194], [9.264, 4.665, 5.94], [8.911, 9.058, 10.229], [5.684, 2.677, 5.433], [5.067, 9.971, 9.485], [3.155, 2.454, 14.056], [8.115, 1.012, 10.154], [8.797, 4.752, 7.495], [4.583, 6.523, 13.612], [0.752, 3.849, 11.24], [2.145, 7.383, 7.925], [10.11, 0.345, 8.617], [7.119, 4.546, 11.0], [9.453, 1.558, 14.042], [3.177, 3.442, 9.891], [0.971, 0.713, 7.854], [4.201, 2.12, 5.859], [4.209, 0.537, 5.497], [8.827, 8.846, 5.95], [6.371, 6.67, 15.555], [8.695, 10.333, 9.225], [0.707, 1.694, 6.571], [6.186, 9.282, 5.929], [2.077, 8.446, 6.692], [9.853, 7.606, 6.26], [4.667, 9.713, 6.318], [5.872, 7.398, 14.194], [3.638, 9.664, 10.258], [6.837, 3.001, 11.289], [6.848, 4.721, 9.357], [0.854, 7.152, 8.889], [10.03, 4.569, 10.38], [7.365, 2.613, 7.564], [3.936, 0.966, 14.103], [4.688, 10.034, 7.906], [5.542, 0.947, 10.067], [3.166, 4.948, 11.949], [0.85, 8.259, 10.101], [7.1, 7.568, 13.209], [10.065, 7.369, 7.886], [2.804, 2.816, 5.286], [7.881, 3.848, 8.482], [5.097, 9.242, 12.443], [6.799, 1.403, 11.0], [1.689, 9.894, 7.297], [1.978, 3.761, 7.563], [0.407, 5.719, 9.594], [5.896, 5.43, 11.589], [3.549, 8.567, 6.017], [7.71, 10.076, 7.953], [3.797, 8.774, 11.604], [2.406, 3.653, 11.333], [2.926, 2.761, 8.432], [8.186, 3.61, 5.267], [1.425, 3.113, 6.178], [6.082, 8.798, 9.844], [9.944, 0.003, 13.681], [2.518, 8.924, 12.544], [4.422, 5.932, 12.104], [6.803, 0.742, 12.464], [10.396, 10.174, 12.055], [10.201, 8.715, 11.224], [9.304, 6.249, 5.524], [7.235, 2.443, 5.942], [7.643, 9.903, 6.343], [7.726, 0.898, 5.651], [9.185, 3.478, 9.478], [2.598, 2.453, 12.421], [0.268, 4.088, 5.607], [0.856, 7.983, 5.708], [8.37, 4.678, 22.68], [6.312, 6.094, 17.996], [1.826, 2.926, 22.304], [6.96, 4.008, 14.525], [8.368, 1.179, 22.676], [0.354, 9.927, 20.919], [9.741, 8.176, 21.206], [4.376, 1.2, 19.088], [1.806, 2.39, 14.926], [0.352, 2.928, 20.917], [5.478, 7.879, 17.129], [1.828, 8.265, 18.824], [9.155, 4.648, 18.776], [3.077, 9.933, 20.721], [9.253, 6.606, 16.886], [1.826, 9.926, 22.306], [1.827, 6.425, 22.3], [7.077, 6.426, 22.308], [3.825, 4.692, 19.054], [3.0, 2.84, 18.55], [4.492, 8.178, 21.203], [3.078, 9.892, 18.502], [3.121, 8.178, 22.672], [8.562, 9.944, 18.597], [8.092, 6.606, 18.523], [6.946, 3.133, 17.098], [7.073, 2.926, 22.305], [8.678, 5.044, 11.302], [8.305, 2.688, 18.582], [10.395, 4.665, 16.994], [0.678, 1.177, 22.732], [9.473, 2.566, 16.941], [3.121, 4.676, 22.671], [9.74, 1.176, 21.205], [5.668, 0.065, 13.936], [5.929, 8.18, 22.733], [5.602, 2.925, 20.915], [4.281, 2.77, 17.0], [0.924, 10.401, 14.376], [1.404, 3.48, 17.544], [5.599, 1.288, 17.273], [3.079, 6.428, 20.717], [4.384, 8.086, 19.008], [5.605, 6.428, 20.918], [4.488, 1.176, 21.205], [0.68, 4.679, 22.73], [9.956, 7.553, 12.278], [8.328, 9.927, 20.722], [7.076, 9.927, 22.305], [9.738, 4.677, 21.205], [8.371, 8.177, 22.678], [8.164, 2.752, 15.239], [0.68, 8.174, 22.731], [2.97, 6.498, 18.566], [0.43, 8.091, 17.296], [7.232, 8.519, 18.002], [9.552, 8.142, 19.09], [9.571, 1.196, 19.156], [6.632, 1.061, 15.453], [8.327, 6.427, 20.722], [0.355, 6.426, 20.911], [5.928, 4.676, 22.73], [4.728, 9.939, 17.186], [3.843, 6.724, 16.762], [4.492, 4.676, 21.201], [5.926, 1.176, 22.731], [3.074, 2.922, 20.718], [3.119, 1.178, 22.681], [7.134, 0.951, 18.512], [8.324, 2.93, 20.721], [1.186, 6.111, 17.682], [5.607, 9.928, 20.912], [5.226, 8.742, 14.958], [9.839, 9.865, 17.089], [4.121, 3.671, 14.361], [0.314, 3.112, 14.0], [2.017, 9.546, 16.711], [0.807, 1.117, 16.48], [1.944, 1.052, 18.367], [0.659, 7.617, 15.306], [9.738, 4.307, 15.129], [1.794, 0.218, 12.425], [9.133, 7.294, 14.238], [2.364, 8.73, 14.717], [6.923, 8.711, 11.596], [5.548, 7.087, 9.752], [4.091, 7.197, 11.118], [5.39, 4.567, 15.906]]}, "structure_after_r2SCAN": {"cell_angstrom": [10.5, 10.5, 28.0], "elements": "O O O Si O O Si Si O O O O O O Si O O Si Si O O O Si O O Si Si Si Si O O O Si Si O O O O O O O O O Si O Si O O O O O O Si Si Si O Si O Si O Si O O Si O Si Si O O O O O O O Hf O O O Hf O O O Hf O O O O Hf Hf Hf O Hf Hf Hf O Hf Hf O Hf O Hf Hf O O O Hf Hf O O O O O Hf O O O Hf O O O Hf Hf O Hf O Hf Hf O O O O O O O O O Hf O O O O O O O O O O Li O Dy O O O Li Dy Dy Li Li O Dy", "tags": "0010101110110011100001100000111101010111100011001100110001111111000011002121222112111212221121211121112122122111121222122221211111122211222212121111111111111111", "positions_angstrom": [[1.993, 1.491, 8.862], [4.124, 2.274, 7.465], [8.959, 9.204, 14.134], [9.264, 4.665, 5.94], [8.904, 9.008, 10.189], [5.684, 2.677, 5.433], [5.081, 9.944, 9.464], [3.203, 2.39, 13.972], [8.143, 0.999, 10.12], [8.797, 4.752, 7.495], [4.562, 6.541, 13.495], [0.737, 3.804, 11.204], [2.145, 7.383, 7.925], [10.11, 0.345, 8.617], [7.103, 4.474, 11.016], [9.512, 1.349, 13.912], [3.192, 3.458, 9.874], [0.971, 0.713, 7.854], [4.201, 2.12, 5.859], [4.209, 0.537, 5.497], [8.827, 8.846, 5.95], [6.571, 6.485, 15.278], [8.71, 10.306, 9.211], [0.707, 1.694, 6.571], [6.186, 9.282, 5.929], [2.077, 8.446, 6.692], [9.853, 7.606, 6.26], [4.667, 9.713, 6.318], [5.977, 7.276, 13.989], [3.638, 9.62, 10.181], [6.847, 2.923, 11.292], [6.84, 4.691, 9.37], [0.854, 7.152, 8.889], [10.018, 4.559, 10.379], [7.365, 2.613, 7.564], [4.023, 0.931, 13.983], [4.688, 10.034, 7.906], [5.549, 0.914, 10.048], [3.074, 4.957, 11.933], [0.87, 8.277, 10.053], [7.146, 7.441, 12.937], [10.065, 7.369, 7.886], [2.804, 2.816, 5.286], [7.881, 3.848, 8.482], [5.043, 9.142, 12.37], [6.823, 1.338, 10.968], [1.689, 9.894, 7.297], [1.978, 3.761, 7.563], [0.393, 5.72, 9.599], [5.835, 5.3, 11.579], [3.549, 8.567, 6.017], [7.71, 10.076, 7.953], [3.78, 8.676, 11.481], [2.388, 3.632, 11.3], [2.926, 2.761, 8.432], [8.186, 3.61, 5.267], [1.425, 3.113, 6.178], [6.098, 8.766, 9.796], [10.001, -0.202, 13.624], [2.466, 8.79, 12.369], [4.38, 5.877, 12.021], [6.873, 0.57, 12.374], [10.417, 10.058, 11.998], [10.204, 8.633, 11.167], [9.304, 6.249, 5.524], [7.235, 2.443, 5.942], [7.643, 9.903, 6.343], [7.726, 0.898, 5.651], [9.185, 3.473, 9.463], [2.617, 2.41, 12.346], [0.268, 4.088, 5.607], [0.856, 7.983, 5.708], [8.569, 4.383, 22.452], [6.515, 5.81, 17.724], [2.025, 2.63, 22.076], [7.013, 3.786, 14.372], [8.567, 0.884, 22.448], [0.553, 9.632, 20.691], [9.94, 7.881, 20.977], [4.566, 0.939, 18.883], [1.846, 2.24, 14.818], [0.551, 2.633, 20.689], [5.682, 7.656, 16.904], [2.017, 7.954, 18.622], [9.358, 4.376, 18.561], [3.276, 9.638, 20.493], [9.433, 6.322, 16.683], [2.025, 9.631, 22.078], [2.026, 6.13, 22.072], [7.276, 6.131, 22.08], [4.034, 4.405, 18.819], [3.165, 2.563, 18.343], [4.692, 7.883, 20.974], [3.26, 9.595, 18.286], [3.32, 7.883, 22.444], [8.742, 9.661, 18.382], [8.278, 6.313, 18.31], [7.087, 2.899, 16.958], [7.272, 2.631, 22.077], [8.658, 4.99, 11.316], [8.501, 2.41, 18.372], [10.575, 4.401, 16.766], [0.877, 0.882, 22.504], [9.624, 2.312, 16.718], [3.32, 4.381, 22.442], [9.939, 0.881, 20.977], [5.693, -0.059, 13.822], [6.128, 7.885, 22.504], [5.801, 2.63, 20.686], [4.422, 2.5, 16.784], [0.994, 10.188, 14.295], [1.529, 3.181, 17.42], [5.766, 1.054, 17.112], [3.278, 6.133, 20.488], [4.58, 7.799, 18.778], [5.804, 6.133, 20.69], [4.687, 0.881, 20.977], [0.878, 4.384, 22.502], [9.983, 7.415, 12.154], [8.527, 9.632, 20.493], [7.275, 9.632, 22.076], [9.937, 4.382, 20.977], [8.57, 7.881, 22.45], [8.243, 2.551, 15.077], [0.879, 7.879, 22.503], [3.174, 6.208, 18.331], [0.605, 7.804, 17.099], [7.425, 8.229, 17.792], [9.746, 7.85, 18.868], [9.778, 0.911, 18.919], [6.757, 0.859, 15.292], [8.526, 6.132, 20.494], [0.554, 6.131, 20.682], [6.127, 4.381, 22.501], [4.92, 9.694, 17.014], [4.095, 6.415, 16.552], [4.69, 4.381, 20.972], [6.126, 0.881, 22.503], [3.273, 2.627, 20.489], [3.318, 0.883, 22.452], [7.339, 0.673, 18.294], [8.523, 2.635, 20.492], [1.418, 5.829, 17.384], [5.806, 9.632, 20.684], [5.436, 8.6, 14.837], [10.026, 9.581, 16.895], [4.121, 3.644, 14.276], [0.356, 2.872, 13.822], [2.199, 9.235, 16.517], [0.93, 0.87, 16.359], [2.142, 0.754, 18.18], [0.738, 7.365, 15.084], [9.818, 4.089, 14.935], [1.818, 0.123, 12.338], [9.155, 7.064, 14.101], [2.425, 8.452, 14.506], [6.992, 8.698, 11.48], [5.623, 7.031, 9.691], [4.103, 7.11, 10.974], [5.516, 4.388, 15.825]]}, "notes_on_the_results": {"known_limit": "Where our DFT code holds a lanthanide's 4f shell in the core, it uses pslibrary's PAW files with an added f projector. That projector was set by agreement with VASP, so a repeat in VASP isn't wholly independent. "}, "run_times": ["melt and quench of 2 cells with the learned potential PET-MAD, 64 runs (160 atoms): 2,082 to 7,195 s each on 4 vCPUs (AMD EPYC, Intel Xeon).", "r²SCAN relaxation in our DFT code, 128 runs (160 atoms): 103 to 866 s each on 16 vCPUs (AMD EPYC, Intel Xeon).", "HSE06 single point in our DFT code, 4 runs (160 atoms): 633 to 886 s each on 16 vCPUs (AMD EPYC, Intel Xeon)."]}